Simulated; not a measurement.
{"film": "amorphous In–Ga–Zn oxide (In:Ga:Zn = 1:3:2)", "defect": "an oxygen vacancy", "method": "Plane-wave PAW DFT in VASP 6.6.1, with the potentials In_d, Ga_d_GW, Zn, O and H, at 450 eV, in a periodic amorphous cell of about 72 metal atoms, made self-consistent at the one k-point (¼, ¼, ¼). Each run begins with a rough one in PBEsol, which in a charged cell gives a BRMIX warning, as it starts from neutral atoms. Every run is a single point at a structure that r²SCAN relaxed in our DFT code, in a cell that a learned potential had quenched. A defect's structure is a minimum from a search about one site. It needn't be the lowest there, nor its charge the stable one. The cell has one defect for about 100 O, and a uniform background cancels any charge. Its O are matched to the perfect film's by the least movement, which also names any vacant site, and a distance from the defect is from the nearest of that site and its H. r²SCAN and LAK are meta-GGAs, and HSE06 is a screened hybrid. A quadrupole coupling, as NMR sees it, is C_Q = eQV_zz/h, where V_zz is the largest principal value in size of the electric field gradient at the nucleus, with the atoms at rest and no spin. η is that tensor's asymmetry, from 0 to 1, and near 1 the sign of C_Q means little. Q is 2.85783 for ²H, −25.58 for ¹⁷O, 772 for ¹¹⁵In, 107 for ⁷¹Ga and 122 for ⁶⁷Zn, in mb (Pyykkö, Mol. Phys. 116, 1328, 2018), the last good to 8%. The cores are frozen, so their polarisation is left out. The atoms described are any H, any hydroxyl's O, the nearest metal to any H on metal and, where electrons are trapped, the nearby metal or pair of metals whose spheres gain most s electrons in r²SCAN. Beside an H, those must also match the metals that hold the electrons in our DFT code. If that leaves no O or no metal, the most changed one is added, which is that within 4 Å whose 1s level the defect moves most, up or down. In, Ga and Zn count as bonded to O within 2.65, 2.35 and 2.5 Å, and to H within 2.45, 2.2 and 2.25, and H to O within 1.3.", "film's_making": "The film is modelled by 8 cubic, periodic and stoichiometric cells of 168 atoms, with no surface and no hydrogen of their own. A learned potential cooled each from a melt, at 10 K/ps from 1,900 to 700 K, at no pressure. r²SCAN relaxed the cells to zero pressure, though a cube keeps a shear stress of about 1 GPa, and aged them: it put a vacancy (neutral, and +2) or a proton at each O, or a hydride beside each metal atom, relaxed, undid that and relaxed again, and kept any form that was over 0.04 eV lower with no O–O or metal–metal bond. A wider search can still find lower ones. A sputtered or ALD film isn't made so, and its structure may differ.", "known_errors": "Against PySCF's r²SCAN with all electrons in 11 small molecules, the gradients at In, Ga and Zn were on average 10 to 12% too small with the usual potentials, and 2 to 4% with semicore ones, which free the next s and p shells. With either they were about 4% too small at O, and 3% too large at H. In four cells of amorphous InGaZnO₄, semicore potentials raised In's by 10%, Ga's by 9% and Zn's by 4%. No value here is corrected for that. In five defects' cells with the usual potentials, a cutoff of 600 eV or four k-points moved an element's in r²SCAN by under 1% on average. No larger cell was tried, and no second code has repeated a film.", "lab_check": "Against seven measured couplings of Zn, Ga and O in crystalline oxides and hydroxides, r²SCAN's median miss was 20%, which misses our bar of 15%, LAK's 20% and HSE06's 18%. r²SCAN's were 20 to 26% too small at three Ga, 43% at the one Zn, and up to 17% too large at three O. With semicore potentials, which we tried afterwards, its median miss was 18%. We found none at In or H, or in a film.", "series": "Quadrupole couplings: oxygen vacancies in amorphous In–Ga–Zn oxide (In:Ga:Zn = 1:3:2)", "cell": {"name": "cell 2, site 85", "atoms_with_no_defect": "In12 Ga36 Zn24 O96", "side_Å": 12.81, "film's_density_g/cm³": 5.48}, "charge": "+2", "metals_about_the_vacant_site_in_the_perfect_film": "InGaZn", "atoms_within_4_Å_of_the_defect_or_described_below,_by_their_numbers_in_this_cell,_xyz_in_Å": "the vacant site: 0.00 0.00 0.00; O 121: 1.61 0.28 -0.08; Zn 60: 0.83 -1.50 0.02; Ga 23: -1.34 0.15 -1.52; O 133: -1.83 0.96 0.02; O 138: -0.56 -1.54 -1.47; In 2: -1.19 0.28 1.91; O 162: 0.17 -1.64 2.01; Ga 15: 1.44 1.83 1.16; O 115: 0.19 0.79 -2.59; Ga 14: 1.86 1.16 -1.70; O 101: 0.76 0.87 2.64; O 102: 0.00 3.06 1.16; O 118: 1.73 2.75 -0.72; O 139: 1.82 -3.08 -0.47; Zn 70: 0.46 -1.29 -3.44; Zn 57: -0.30 3.70 -0.80; O 122: 3.09 -1.56 1.61; O 94: -2.82 0.13 -2.59; Zn 56: -1.07 -3.46 -1.35; O 90: -2.47 -1.22 2.73; Ga 32: 1.85 -1.91 2.91", "about_this_form": ["A wider search in r²SCAN has since found a lower form at this site and charge."], "nuclei": [{"nucleus": "¹⁷O of atom 133", "is": "the most changed O within 4 Å", "neighbours_(and_how_many_O_each_metal_has)": "Ga at 1.81 Å (4 O), In at 2.11 Å (5 O), In at 2.34 Å (5 O)", "from_the_defect_Å": 2.06, "in_the_perfect_film": "Ga at 1.90 Å (5 O), In at 2.09 Å (5 O), In at 2.22 Å (6 O)", "moved_from_there_Å": 0.51, "in_the_perfect_film_in_r²SCAN": {"C_Q_MHz": 5.15, "η": 0.21}, "C_Q_MHz": {"r²SCAN": 6.33, "LAK": 5.89, "HSE06": 6.62}, "η": {"r²SCAN": 0.41, "LAK": 0.42, "HSE06": 0.41}}, {"nucleus": "¹¹⁵In of atom 2", "is": "the most changed metal within 4 Å", "neighbours": "O at 2.11, 2.14, 2.14, 2.16 and 2.35 Å; nearest metal Ga at 2.97 Å", "from_the_defect_Å": 2.27, "in_the_perfect_film": "O at 2.07, 2.16, 2.22, 2.22, 2.23 and 2.41 Å; nearest metal Ga at 3.05 Å", "moved_from_there_Å": 0.2, "in_the_perfect_film_in_r²SCAN": {"C_Q_MHz": -238, "η": 0.67}, "C_Q_MHz": {"r²SCAN": 143, "LAK": 142, "HSE06": 151}, "η": {"r²SCAN": 0.8, "LAK": 0.81, "HSE06": 0.8}}], "other_atoms_within_4_Å": {"columns": "the atom (and its neighbours), its distance from the defect in Å, C_Q in MHz in the perfect film in r²SCAN, the same here in r²SCAN, LAK and HSE06, and η here in r²SCAN", "rows": ["O 121 (Ga2Zn, was GaZn3) 1.63 -2.84 3.37 3.22 3.51 0.44", "Zn 60 (4 O, was 5 O) 1.72 -26.2 -17.9 -18.2 -18.4 0.28", "Ga 23 (4 O, was 5 O) 2.03 38.8 20.7 20.8 21.8 0.62", "O 138 (GaZn3, was InGaZn2) 2.20 -1.38 2.97 2.78 3.07 0.81", "O 162 (InGa2Zn) 2.60 4.12 4.95 4.72 5.09 0.22", "Ga 15 (5 O) 2.60 26.8 17.9 17.9 18.4 0.74", "O 115 (Ga3Zn) 2.71 -2.97 2.81 2.67 2.93 0.70", "Ga 14 (4 O) 2.77 -10.5 -17.7 -17.9 -18.6 0.54", "O 101 (InGa2) 2.88 4.93 4.34 4.10 4.52 0.71", "O 102 (Ga2Zn) 3.27 5.03 4.66 4.31 4.84 0.86", "O 118 (Ga3Zn, was Ga3) 3.33 4.52 3.10 2.98 3.18 0.94", "O 139 (Ga2Zn) 3.61 4.52 4.22 3.95 4.38 0.21", "Zn 70 (6 O, was 4 O) 3.70 -20.3 22.7 23.4 23.0 0.76", "Zn 57 (5 O, was 4 O) 3.79 21.8 21.6 22.1 21.7 0.35", "O 122 (Ga2Zn, was Ga2Zn2) 3.82 -3.92 5.26 5.05 5.38 0.53", "O 94 (InGaZn) 3.84 5.21 5.99 5.56 6.21 0.34", "Zn 56 (5 O) 3.87 -29.6 -20.8 -21.2 -21.5 0.84", "O 90 (InGa2) 3.88 4.84 5.05 4.71 5.28 0.33", "Ga 32 (4 O) 3.94 -13.3 -14.9 -14.9 -15.6 0.79"]}, "run_times": ["r²SCAN ground state, with core levels and field gradients, in VASP, 2 runs (167 to 168 atoms): 660 to 1,003 s each on 16 vCPUs (AMD EPYC).", "LAK ground state, with core levels and field gradients, in VASP (167 atoms): 896 s on 16 vCPUs (AMD EPYC).", "HSE06 ground state, with core levels and field gradients, in VASP (167 atoms): 3,525 s on 16 vCPUs (AMD EPYC)."]}